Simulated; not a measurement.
{"formula": "Tl2MnScO6", "space_group": "P1", "property": "magnetic ground state among collinear orders", "method": {"name": "r²SCAN", "program": "dft", "known_error": "On insulators without a U in our tests, it told rightly whether a magnet has a net moment or is an antiferromagnet in 124 of 135, missed measured ordered moments by 0.4 μB on average, and gave an order to 9 of 22 that really have none. Its competing phases and elements may have used any of our builds. Put on one zero, their energies agreed within 0.13 meV per atom in nine of ten, but about one magnetic run in fifty ended in another state."}, "notes": ["The moments are spins alone, and a site's is that within a sphere whose radius is about 0.4 of its atom's shortest bond.", "A label such as O5 counts that element's sites, in the structure's order.", "The values with spin–orbit coupling rest on a further run, with no atom moved and the spins started along c. All the others leave it out."], "caution": "Some of these results are doubtful; see the notes after them.", "structure": {"cell": {"a": 5.365, "b": 5.503, "c": 5.568, "alpha": 61.94, "beta": 89.96, "gamma": 62.24}, "sites": [["Tl", "1a", 0, 0, 0], ["Tl", "1a", 0.4865, 1.0001, 0.5092], ["Mn", "1a", 0.267, 0.4589, 0.829], ["Sc", "1a", 0.7603, 0.4632, 0.3209], ["O", "1a", 0.0581, 0.3157, 0.1003], ["O", "1a", 0.1404, 0.317, 0.622], ["O", "1a", 0.4008, 0.5574, 0.075], ["O", "1a", 0.5049, 0.5607, 0.5955], ["O", "1a", 0.6484, 0.9385, 0.1277], ["O", "1a", 0.89, 0.9707, 0.6086]], "relaxed_in": "r²SCAN", "starting_structure": "a calculated one from the Alexandria database"}, "values": {"magnetic_order": "antiferromagnetic", "kind_of_order_is_decided_in_this_method": true, "net_moment_μB_per_formula_unit": 0.0, "site_moments_μB": {"Mn": [3.22, -3.22], "O5": [0.05, -0.05], "O6": [0.04, -0.04]}, "with_spin_orbit": {"sizes_of_spin_moments_μB": {"Mn": 3.22}}, "without_it_on_the_same_k_points": {"sizes_of_spin_moments_μB": {"Mn": 3.22}}, "list_of_orders": [{"order": "the ground state's order (spins opposed in none of the Mn–Mn pairs at 5.36 Å, all at 5.50 Å and all at 5.57 Å)", "energy_meV_per_magnetic_atom": -7.2}, {"order": "spins opposed in all of the Mn–Mn pairs at 5.36 Å, all at 5.50 Å and all at 5.57 Å", "energy_meV_per_magnetic_atom": -6.5}, {"order": "spins opposed in none of the Mn–Mn pairs at 5.36 Å, all at 5.50 Å and none at 5.57 Å", "energy_meV_per_magnetic_atom": -6.2}, {"order": "spins opposed in all of the Mn–Mn pairs at 5.36 Å, all at 5.50 Å and none at 5.57 Å", "energy_meV_per_magnetic_atom": -6.0}, {"order": "parallel spins", "energy_meV_per_magnetic_atom": 0}]}, "ground_state": {"method": "r²SCAN", "program": "dft", "energy_above_hull_meV_per_atom": 105}, "notes_on_the_results": {"notes": ["By their coarse meshes of k-points, the list's energies can be several meV off.", "Spins are parallel out to 5.36 Å, and opposed in all of the Mn–Mn pairs at 5.50 Å and in all at 5.57 Å. The spins form alternating (011) layers, 4.5 Å apart.", "This is the lowest state found from eight collinear starts. The list's distances and energies, per Mn, are from rougher runs with fewer k-points, on the structure relaxed from parallel spins. With the full k-points, and relaxed only where that promised a gain, this state lies 7.4 meV per Mn below parallel spins. Relaxing this order promised next to no gain, so its structure is the one to which the parallel start relaxed. The list leaves out further states, from −3.2 up.", "Without a U, the gap in r²SCAN of a compound with moments on an open d shell can be several times too narrow."]}}